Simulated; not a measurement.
{"formula": "WNi5Ir6", "space_group": "Immm", "property": "electric field gradients and quadrupole couplings", "method": {"name": "r²SCAN", "program": "our DFT code", "known_error": "These runs use our DFT code's usual PAW data, as the ground state did."}, "notes": ["The gradients are for atoms at rest. Vzz is the tensor's principal value of largest size. A coupling is the size of eQVzz/h, for the isotope's tabulated quadrupole moment Q (Stone, IAEA, INDC(NDS)-0833, 2021). A site's number counts its element's sites in the structure's order.", "Spin–orbit coupling is left out, which can move the gradients at and beside W and Ir. In our tests it moved some heavy elements' by next to nothing, and Bi's in Bi₂Se₃ by over half.", "We haven't compared a gradient at W with measurement, so the known error doesn't cover it.", "The gradients are those of the magnetic state, whose order, uneven filling of the orbitals or slight distortion can give a site a gradient or an asymmetry that the structure's symmetry forbids. Where it makes a site's atoms differ, the largest is given. An NQR line leaves out the hyperfine field of that order, which would split it.", "The remaining notes are on the crystal's structure and ground state.", "r²SCAN can give a metal moments that are too large, or that the real one lacks, and can choose the wrong order."], "caution": "Some of these results are doubtful; see the notes after them.", "structure": {"cell": {"a": 3.809, "b": 7.124, "c": 11.405}, "sites": [["W", "2a", 0, 0, 0], ["Ni", "2d", 0.5, 0, 0.5], ["Ni", "4i", 0, 0, 0.3326], ["Ni", "4j", 0.5, 0, 0.1597], ["Ir", "4h", 0, 0.2422, 0.5], ["Ir", "8l", 0, 0.2525, 0.1688]], "relaxed_in": "r²SCAN", "starting_structure": "a calculated one from the Alexandria database"}, "values": {"sites": {"W": {"Vzz_1e21_V_per_m2": -5.84, "asymmetry": 0.38}, "Ni1": {"Vzz_1e21_V_per_m2": -2.78, "asymmetry": 0.33, "isotope": "61Ni", "quadrupole_coupling_size_MHz": 10.9, "highest_NQR_line_MHz": 5.55}, "Ni2": {"Vzz_1e21_V_per_m2": 1.4, "asymmetry": 0.43, "isotope": "61Ni", "quadrupole_coupling_size_MHz": 5.47, "highest_NQR_line_MHz": 2.82}, "Ni3": {"Vzz_1e21_V_per_m2": -1.18, "asymmetry": 0.37, "isotope": "61Ni", "quadrupole_coupling_size_MHz": 4.64, "highest_NQR_line_MHz": 2.37}, "Ir1": {"Vzz_1e21_V_per_m2": 6.91, "asymmetry": 0.3, "Vzz_axis": "along b", "isotope": "191Ir", "quadrupole_coupling_size_MHz": 136, "highest_NQR_line_MHz": 69.2}, "Ir2": {"Vzz_1e21_V_per_m2": 7.79, "asymmetry": 0.04, "Vzz_axis": "along b", "isotope": "191Ir", "quadrupole_coupling_size_MHz": 154, "highest_NQR_line_MHz": 76.8}}}, "ground_state": {"method": "r²SCAN", "program": "our DFT code", "energy_above_hull_meV_per_atom": 79, "magnetic_order": "ferrimagnetic", "kind_of_order_is_decided_in_this_method": false}, "notes_on_the_results": {"notes": ["By Löwdin's projections in our DFT code, Ir1's d orbitals hold 7.96 electrons, and dxy + dx²−y² − (dxz + dyz)/2 − dz² is −0.06, with z along the axis of Vzz; Ir2's d orbitals hold 7.98 electrons, and dxy + dx²−y² − (dxz + dyz)/2 − dz² is −0.11, with z along the axis of Vzz. These counts move charge from anions to cations, so they compare only between sites with like neighbours, and to about 0.03 electron. A positive imbalance makes Vzz more positive, but uneven p orbitals, which aren't counted, often outweigh it.", "The gradient at Ir1 and Ir2 is less sure than the known error says.", "The gradient at Ni1, Ni2 and Ni3 is less sure than the known error says. In our repeats of gradients over 0.3 × 10²¹ V/m² that passed our other checks, our DFT code's and VASP's sizes differed by over a quarter at 17 of 48 sites of Ni, against 4% of the sites of most other elements.", "At W, Ni1, Ni2 and Ni3, a coarser mesh of k-points may change the gradient by up to a quarter, or by 0.04 × 10²¹ V/m² where it is small.", "The remaining notes are on the crystal's structure and ground state.", "The magnetic order is undecided, since the lowest states are too close to rank with confidence."]}, "run_times": {"this_property": ["Our DFT code, r²SCAN single point with electric field gradients (12 atoms, 1,152 k-points, spin-polarised): 70 s on 16 vCPUs (Intel Xeon).", "Our DFT code, r²SCAN single point with electric field gradients on a coarser k-mesh as a check (12 atoms, 540 k-points, spin-polarised): 4.2 min on 4 vCPUs (Intel Xeon).", "Our DFT code, r²SCAN single point (12 atoms, 540 k-points, spin-polarised): 34 s on 16 vCPUs (AMD EPYC).", "Together these used 45 vCPU-minutes."]}}